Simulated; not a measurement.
{"formula": "TlPd3O4", "space_group": "Fm-3m", "property": "refractive index and optical absorption", "method": {"name": "r²SCAN by independent particles, moved to HSE06's gap, without excitons, local fields, phonons or spin–orbit coupling", "program": "dft", "known_error": "In our tests on 54 crystals with direct gaps over 1.2 eV, it missed the refractive index measured below the gap by 3% on average, while Abbe numbers were about a quarter too high, and absorption near the edge was often only half the measured."}, "notes": ["If p, d or f levels of Tl form a band edge, spin–orbit coupling mixes them, which can brighten a weak or forbidden transition, though not one that parity forbids.", "If this gap lies between the filled and the empty d levels of Pd, excitations within that shell can absorb light far below it.", "The onsets share the error of HSE06's gap. We have no test on such crystals, and in our tests on nine compounds of Pd, Pt or Ir without moments, none an oxide, fluoride or chloride, HSE06 missed the measured gap by 0.3 eV on average, either way.", "Coordinates of k are in the reciprocal axes of the conventional cell.", "The remaining notes are on the crystal's structure and ground state.", "In our tests on compounds of Rh, Ir, Pd, Pt or Au with oxygen or a halogen, the gap in r²SCAN was typically 30 to 50% narrower than HSE06's, which may itself be too wide.", "With spin–orbit coupling a gap in r²SCAN is usually too narrow, so it needn't be nearer the real one than the gap without."], "caution": "Some of these results are doubtful; see the notes after them.", "values": {"refractive_index_at_long_wavelengths": 2.95, "electronic_permittivity": 8.71, "refractive_index_at_589_nm": 3.32, "abbe_number": null, "onset_of_direct_absorption_at_1_per_μm_eV": 2.74, "onset_above_band_gap_eV": 0.09, "onset_of_direct_absorption_at_10_per_μm_eV": 2.75, "direct_absorption_at_589_nm_per_μm": 0, "efficiency_of_an_ideal_solar_cell_0.5_μm_thick_by_direct_absorption_percent": 7.8}, "structure": {"cell": {"a": 9.621}, "sites": [["Tl", "4a", 0, 0, 0], ["Tl", "4b", 0.5, 0.5, 0.5], ["Pd", "24d", 0, 0.25, 0.25], ["O", "32f", 0.1418, 0.1418, 0.1418]], "relaxed_in": "r²SCAN", "starting_structure": "a calculated one from the Materials Project"}, "ground_state": {"method": "r²SCAN", "program": "dft", "energy_above_hull_meV_per_atom": 0, "magnetic_order": "none"}, "notes_on_the_results": {"notes": ["Every transition is moved up by 1.10 eV, which makes the least direct gap 2.74 eV, as in HSE06. The band gap in HSE06 is 2.64 eV, and without phonons nothing is absorbed between the two.", "The transition across r²SCAN's least direct gap, at a point near k = (0.39, 0.02, 0.02), is weak: its Kane energy 2|p|²/m is 0.46 eV, as a mean over polarisations. That is summed over the 2 transitions within about 0.03 eV of the lowest. The first transition at that point whose mean Kane energy is 1 eV or more lies 0.66 eV higher. But absorption is strong just above that gap, so the transition across the least direct gap doesn't describe the edge.", "Up to 10 eV, the mean ε₂, smoothed, has peaks of 17 at 4.3 eV and 3.8 at 9.1 eV.", "The index rises by 0.4636 from 656 to 486 nm, for an Abbe number of 5.0, which doesn't count, since the crystal absorbs at or near those wavelengths.", "Sunlight (AM1.5G) offers 4.6 mA/cm² above the band gap of 2.64 eV, of which a film 500 nm thick on a mirror, with no reflection at its front, absorbs 3.6 by direct transitions. With only the radiative loss of a perfect absorber with that gap, a film's efficiency would be 7.8%.", "Spin–orbit coupling, which is left out, narrows the least direct gap by 0.77 eV, and may move the onsets by as much. The absorption at 589 nm could then be much stronger. A solar cell's efficiency could be far from this one."]}, "run_times": {"this_property": ["HSE06 single point with band energies (16 atoms, 4×4×4 k-mesh, bands at 1 k-point): 27 s on 16 vCPUs (AMD EPYC).", "r²SCAN single point with independent-particle optics, 2 runs (16 atoms, 4×4×4 k-mesh): 12 s (1 k-point for the optics, 54 empty bands) and 90 s (79 empty bands) on 4 vCPUs (AMD EPYC).", "Together these used 14 vCPU-minutes."]}}